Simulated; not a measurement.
{"formula": "ThTe", "space_group": "Pm-3m", "property": "surface energy and work function", "of": {"face": "(1 1 1)", "terminations": ["Th, with Te at 1.11 Å beneath it as cut", "Te, with Th at 1.11 Å beneath it as cut"]}, "method": {"name": "r²SCAN+rVV10 on a slab", "program": "dft", "known_error": "In our r²SCAN tests, work functions were 0.2 eV too low on average and up to 0.7 (37 faces of 16 crystals), and five elements' mean surface energies within 21% of measurement; compounds' are untested."}, "notes": ["The surface stress is rough: in our test on one face of a metal, it went from 0.8 to 1.9 N/m with the mesh and the thickness.", "The cut breaks 23.4 Th–Te (3.33 Å) and 11.7 Th–Th (3.85 Å) bonds per nm², for the two new faces together.", "The slab's two sides differ, so its energy and stress are their means, and any pair of numbers is in the order of the terminations.", "The slab is bare and stoichiometric. A learned potential (PET-OMat) chose its cut and starting positions, from which r²SCAN+rVV10 relaxed it, with its middle held. A reconstruction may have been missed, and no other thickness was tried.", "The values leave out spin–orbit coupling."], "structure": {"cell": {"a": 3.846}, "sites": [["Th", "1a", 0, 0, 0], ["Te", "1b", 0.5, 0.5, 0.5]], "relaxed_in": "r²SCAN+rVV10", "starting_structure": "a measured one from the Crystallography Open Database", "slab": {"atoms": 14, "thickness_A": 15.5, "surface_cell": {"a": 5.44, "b": 5.44, "gamma": 60.0}}}, "values": {"mean_surface_energy_J_per_m2": 1.27, "work_function_eV": [2.82, 4.03], "mean_tensile_surface_stress_averaged_over_directions_N_per_m": 1.7, "outer_atoms_move_out_from_slab_middle_A": [{"Th": -0.25}, {"Te": -0.05}]}, "ground_state": {"method": "r²SCAN+rVV10", "program": "dft", "energy_above_hull_meV_per_atom": 0, "magnetic_order": "none"}, "notes_on_the_results": {"notes": ["Another cut of this face gives 1.26 J/m².", "Another cut of this face gives 1.31 J/m²."]}, "run_times": {"this_property": ["The learned potential PET-OMat, first guess at the structure, which DFT may not use (2 atoms): 10 s on 4 vCPUs (Intel Xeon).", "The learned potential PET-OMat, screening and relaxations of candidate slabs, 3 runs (at most 112 atoms): from 14 s (1 face) to 24 s (8 faces) on 16 vCPUs (Intel Xeon), summing to 53 s.", "r²SCAN+rVV10 relaxation in a fixed cell, 5 runs (cell with vacuum): from 16 s (16 atoms, 49 k-points, 4 steps) to 64 s (28 atoms, 28 k-points, 5 steps) on 16 vCPUs (AMD EPYC), summing to 2.9 min.", "r²SCAN+rVV10 single point, 5 runs (cell with vacuum): from 14 s (16 atoms, 100 k-points) to 53 s (28 atoms, 60 k-points) on 16 vCPUs (AMD EPYC), summing to 2.5 min.", "r²SCAN+rVV10 single point, 4 runs: from 15 s (2 atoms, 3,000 k-points) to 43 s (4 atoms, 1,800 k-points) on 4 vCPUs (AMD EPYC), summing to 1.8 min.", "Together these used 1.8 vCPU-hours.", "These runs were for 5 cuts of its faces together."]}}